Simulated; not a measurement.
{"material": "amorphous SiO₂/largely crystalline HfO₂ with an oxide layer of 50% Ac and 50% Ce, at 3.6×10¹⁴ cations/cm²", "family": "thinner and thicker dipole layers between amorphous silica and largely crystalline hafnia", "design": {"dopant": "Ce", "codopant": "Ac", "share": 50, "cations": 4}, "added_cations_1e14_per_cm2": {"Ac": 1.81, "Ce": 1.81}, "method": "Learned potentials made this structure. NEP89 quenched the two films, and PET-MAD relaxed them, and then, with every mass set to 25 u, melted the middle of the stack at 5000 K, held it at 3200 K for 4.5 ps, cooled it to 1400 K in 9 ps and then to 100 K, and relaxed it. r²SCAN at 500 eV (PAW, Γ point, dipole correction) then relaxed it for up to 12 steps, towards 0.12 eV/Å. Atoms tagged 0 stayed where the potentials put them, and those tagged 2 moved as one body. The undoped stacks' and crystalline oxides' values were calculated beforehand in the DFT code, with the same PAW files. A threshold shift is the vacuum step of a blank, which is the same stack with a layer of HfO₂, less this stack's. The blank's layer has as many cations as this one. What HSE06 adds to the blank is taken from a blank with eight. No cell was tested for whether bonds still join the silica to the hafnia.", "check_against_measurements": "At this dose the method failed its check. With La, Al and Y, mean shifts from the blank were 0.165 V off, where predicting no shift gives 0.166, though the three came out in the measured order. From the stack with no layer, which wasn't the check's zero, they were 0.05 V off. The measured values were interpolated or scaled from other doses, and the other elements and quantities are unchecked at this one. No measured shift was compared for Ac. No measured shift was compared for Ce.", "limits": "There is no silicon channel, gate metal or fixed charge, and the layer was put at the interface by hand. The potentials have no explicit long-range electrostatics. PET-MAD's energies favour large dipoles more than r²SCAN's do, so it probably exaggerates differences between layers. The slab's free faces can set its gap. The melt's height is fixed by an assumed volume for each oxide, which the added thickness mostly repeats.", "note": "This is one small glass. Its step scatters from glass to glass by 0.6 to 1.2 V, depending on the layer, so only the mean of many is a prediction. A state's shares are as the DFT code divides it among the atoms, and another division would give other shares.", "zero_of_the_shifts": "The blank only adds HfO₂ to HfO₂, which should shift nothing, yet its vacuum step lies 0.21 ± 0.05 V from that of the stack with no layer, for an unknown cause. So the zero of these shifts is unsure by about that much, and those from the blank were mostly more negative than the measured ones.", "threshold_shift_of_all_cells_V": {"mean": -0.385, "standard_error": 0.079, "cells": 124, "mean_from_the_stack_with_no_layer": -0.179}, "r2SCAN": {"vacuum_step_hafnia_less_silica_eV": -2.173, "slab_gap_eV": 1.559, "highest_filled_state_shares": {"Si": 0.01, "O": 0.94, "Hf": 0.01, "Ac": 0.0, "Ce": 0.02}, "lowest_empty_state_shares": {"Si": 0.0, "O": 0.04, "Hf": 0.0, "Ac": 0.0, "Ce": 0.96}, "threshold_shift_V": 1.011, "largest_force_left_eV_per_angstrom": 0.081, "dopants": {"Ac": {"effective_coordination_number": 5.62, "oxygen_bond_angstrom": 2.576, "share_of_its_oxygens_on_Si": 0.38, "share_of_its_oxygens_on_Hf": 0.85}, "Ce": {"effective_coordination_number": 4.42, "oxygen_bond_angstrom": 2.214, "share_of_its_oxygens_on_Si": 0.5, "share_of_its_oxygens_on_Hf": 0.7}}, "Si_O_Si_bridges": 42, "oxygens_on_one_Si": 12, "O_O_bonds": 0}, "structure_from_the_learned_potentials": {"cell_angstrom": [10.5, 10.5, 28.0], "elements": "Si Si O O Si O O Si O Si Si Si O O O O Si Si O O O O Si O O O O O Si O Si O O O O O Si O Si O Si O O O O O O O O O Si O Si Si Si Si O Si O O O O O Si Si O O O O O O Si O Hf O Hf O O O O O O O O O Hf O Hf Hf O O O O O O Hf Hf O Hf Hf O O O O O O Hf Hf O Hf Hf Hf O O Hf O Hf O O Hf O Hf O O Hf Hf O Hf O O O O O O Hf O O O O Hf O Hf O O O O Ac O Ce O O O O Ce Ac", "tags": "01100001000110100010110101011010010101101011100000010111000111101101010122212111112121121221121211112112222111212221222222221211222111221122111111111111111", "positions_angstrom": [[4.136, 7.156, 6.239], [8.721, 8.912, 12.543], [7.911, 2.941, 11.167], [8.192, 3.64, 8.558], [0.783, 10.255, 5.891], [3.46, 0.611, 8.923], [5.888, 6.121, 8.458], [3.97, 6.459, 11.65], [10.328, 5.417, 7.836], [1.398, 2.364, 6.385], [1.23, 7.497, 5.81], [7.676, 6.613, 16.268], [2.405, 8.974, 13.979], [1.045, 3.868, 5.961], [1.972, 2.368, 9.931], [9.166, 0.664, 8.756], [3.33, 0.616, 7.316], [4.938, 7.411, 8.855], [4.184, 1.986, 17.234], [4.761, 0.127, 6.777], [3.04, 3.925, 13.454], [9.271, 6.198, 16.325], [5.347, 4.935, 7.436], [2.949, 0.688, 11.719], [4.253, 4.158, 8.345], [5.227, 6.572, 12.793], [7.31, 9.97, 6.992], [1.027, 6.263, 9.917], [9.803, 9.736, 9.65], [4.71, 5.647, 6.12], [8.853, 3.563, 10.02], [0.608, 2.029, 7.766], [0.932, 1.259, 5.256], [0.7, 0.083, 9.811], [3.703, 7.352, 7.798], [5.984, 4.468, 10.56], [5.804, 9.42, 7.061], [4.43, 2.5, 10.426], [1.419, 4.044, 13.406], [8.168, 1.87, 6.611], [0.634, 1.691, 9.354], [9.794, 10.191, 6.488], [5.287, 3.844, 15.444], [5.866, 2.784, 12.733], [3.6, 5.062, 10.885], [0.265, 6.257, 5.367], [1.03, 7.616, 7.44], [5.348, 8.243, 5.992], [2.071, 10.156, 6.91], [5.714, 8.797, 8.564], [7.937, 3.423, 6.984], [10.073, 2.57, 10.129], [8.584, 0.428, 7.235], [3.221, 1.428, 10.318], [4.508, 4.045, 9.993], [0.181, 5.575, 11.154], [6.418, 3.913, 6.807], [10.377, 4.962, 6.274], [2.784, 7.264, 5.382], [4.45, 7.416, 10.408], [0.927, 4.343, 11.887], [10.38, 6.738, 12.194], [6.707, 0.29, 15.706], [0.256, 6.779, 8.605], [6.729, 3.773, 11.836], [9.098, 9.544, 11.097], [2.973, 2.084, 6.686], [9.849, 8.18, 9.084], [0.846, 8.879, 5.04], [9.309, 5.06, 10.447], [8.918, 4.305, 6.029], [6.84, 6.46, 13.149], [3.453, 0.365, 22.896], [10.073, 7.362, 21.432], [5.939, 2.113, 21.132], [7.437, 5.351, 19.22], [5.937, 5.612, 21.139], [6.896, 6.641, 14.796], [5.889, 4.158, 19.328], [3.438, 3.854, 18.836], [4.037, 5.729, 17.092], [1.501, 7.381, 15.746], [0.688, 9.111, 21.14], [0.816, 2.702, 14.104], [0.685, 5.614, 21.146], [1.067, 7.331, 13.702], [3.574, 1.099, 14.579], [2.16, 2.114, 22.524], [5.687, 0.528, 17.353], [8.702, 3.862, 22.901], [8.662, 2.118, 20.937], [4.475, 9.275, 17.053], [7.233, 10.499, 18.588], [3.415, 2.12, 20.94], [6.642, 2.364, 17.674], [10.073, 3.863, 21.429], [2.973, 1.881, 18.811], [9.892, 7.404, 19.272], [4.477, 2.78, 14.074], [8.283, 1.907, 18.759], [5.938, 9.112, 21.137], [0.94, 5.288, 14.362], [8.914, 3.872, 18.912], [3.414, 9.111, 20.944], [3.451, 3.862, 22.899], [8.66, 5.612, 20.944], [2.159, 5.612, 22.529], [0.353, 7.209, 17.413], [10.01, 8.766, 13.594], [8.352, 8.769, 18.814], [2.159, 9.111, 22.528], [0.406, 0.449, 17.522], [8.702, 0.365, 22.891], [8.7, 7.363, 22.902], [7.408, 9.111, 22.525], [9.877, 9.106, 17.305], [10.076, 0.363, 21.424], [6.26, 3.861, 22.95], [3.41, 5.612, 20.942], [7.41, 2.114, 22.521], [3.45, 7.362, 22.897], [4.826, 0.363, 21.426], [6.263, 0.365, 22.95], [1.01, 3.861, 22.956], [2.967, 5.84, 18.759], [7.408, 5.611, 22.527], [7.182, 7.299, 19.31], [5.146, 3.882, 17.406], [1.013, 0.364, 22.95], [1.01, 7.365, 22.96], [6.26, 7.363, 22.953], [2.739, 6.838, 12.618], [4.542, 0.383, 19.29], [2.08, 7.732, 18.378], [4.822, 3.862, 21.425], [8.662, 9.109, 20.942], [9.247, 1.656, 17.015], [1.129, 5.37, 17.893], [0.688, 2.114, 21.137], [4.823, 7.36, 21.426], [1.293, 2.306, 17.774], [3.533, 9.048, 18.831], [6.956, 5.454, 17.194], [2.062, 10.491, 18.6], [7.9, 10.027, 13.39], [7.328, 4.982, 12.764], [3.967, 7.544, 15.381], [7.573, 8.151, 16.782], [8.616, 10.1, 15.36], [0.427, 0.257, 15.515], [4.396, 7.293, 19.367], [7.734, 7.604, 12.448], [9.766, 0.431, 19.298], [1.845, 0.459, 13.657], [10.49, 3.84, 16.387]]}, "structure_after_r2SCAN": {"cell_angstrom": [10.5, 10.5, 28.0], "elements": "Si Si O O Si O O Si O Si Si Si O O O O Si Si O O O O Si O O O O O Si O Si O O O O O Si O Si O Si O O O O O O O O O Si O Si Si Si Si O Si O O O O O Si Si O O O O O O Si O Hf O Hf O O O O O O O O O Hf O Hf Hf O O O O O O Hf Hf O Hf Hf O O O O O O Hf Hf O Hf Hf Hf O O Hf O Hf O O Hf O Hf O O Hf Hf O Hf O O O O O O Hf O O O O Hf O Hf O O O O Ac O Ce O O O O Ce Ac", "tags": "01100001000110100010110101011010010101101011100000010111000111101101010122212111112121121221121211112112222111212221222222221211222111221122111111111111111", "positions_angstrom": [[4.136, 7.156, 6.239], [8.56, 9.0, 12.435], [7.931, 3.021, 11.197], [8.192, 3.64, 8.558], [0.783, 10.255, 5.891], [3.46, 0.611, 8.923], [5.888, 6.121, 8.458], [3.884, 6.519, 11.59], [10.328, 5.417, 7.836], [1.398, 2.364, 6.385], [1.23, 7.497, 5.81], [7.579, 7.054, 16.015], [2.194, 9.218, 13.728], [1.045, 3.868, 5.961], [1.987, 2.402, 9.918], [9.166, 0.664, 8.756], [3.33, 0.616, 7.316], [4.938, 7.411, 8.855], [4.011, 2.496, 16.979], [4.761, 0.127, 6.777], [3.042, 3.876, 13.352], [9.171, 6.675, 16.078], [5.347, 4.935, 7.436], [2.971, 0.752, 11.697], [4.253, 4.158, 8.345], [5.147, 6.62, 12.69], [7.31, 9.97, 6.992], [1.046, 6.302, 9.911], [9.818, 9.762, 9.617], [4.71, 5.647, 6.12], [8.866, 3.588, 10.014], [0.608, 2.029, 7.766], [0.932, 1.259, 5.256], [0.718, 0.103, 9.791], [3.703, 7.352, 7.798], [5.969, 4.521, 10.565], [5.804, 9.42, 7.061], [4.454, 2.531, 10.41], [1.452, 4.208, 13.358], [8.168, 1.87, 6.611], [0.648, 1.713, 9.352], [9.794, 10.191, 6.488], [5.247, 4.242, 15.268], [5.889, 2.867, 12.753], [3.565, 5.1, 10.849], [0.265, 6.257, 5.367], [1.03, 7.616, 7.44], [5.348, 8.243, 5.992], [2.071, 10.156, 6.91], [5.714, 8.797, 8.564], [7.937, 3.423, 6.984], [10.075, 2.574, 10.14], [8.584, 0.428, 7.235], [3.247, 1.466, 10.291], [4.5, 4.079, 9.992], [0.15, 5.657, 11.124], [6.418, 3.913, 6.807], [10.377, 4.962, 6.274], [2.784, 7.264, 5.382], [4.395, 7.472, 10.373], [0.927, 4.452, 11.851], [10.287, 6.835, 12.128], [6.509, 0.835, 15.432], [0.256, 6.779, 8.605], [6.735, 3.859, 11.838], [9.089, 9.653, 11.057], [2.973, 2.084, 6.686], [9.852, 8.195, 9.086], [0.846, 8.879, 5.04], [9.309, 5.099, 10.401], [8.918, 4.305, 6.029], [6.758, 6.594, 12.974], [3.149, 0.836, 22.681], [9.769, 7.834, 21.218], [5.635, 2.585, 20.918], [7.352, 5.855, 18.938], [5.633, 6.084, 20.925], [6.831, 7.006, 14.561], [5.885, 4.628, 19.092], [3.387, 4.322, 18.736], [3.907, 6.168, 16.899], [1.379, 7.729, 15.6], [0.384, 9.582, 20.925], [0.73, 2.941, 14.07], [0.382, 6.085, 20.931], [0.955, 7.548, 13.594], [3.516, 1.218, 14.584], [1.856, 2.585, 22.31], [5.488, 0.983, 17.105], [8.398, 4.333, 22.686], [8.359, 2.59, 20.722], [4.328, 9.721, 16.872], [7.028, 10.947, 18.317], [3.112, 2.591, 20.726], [6.469, 2.8, 17.448], [9.769, 4.334, 21.214], [2.796, 2.368, 18.56], [9.616, 7.804, 19.061], [4.526, 2.883, 14.116], [8.082, 2.386, 18.536], [5.634, 9.583, 20.922], [1.042, 5.502, 14.276], [8.822, 4.312, 18.725], [3.11, 9.582, 20.729], [3.147, 4.334, 22.684], [8.356, 6.083, 20.729], [1.855, 6.083, 22.314], [0.207, 7.662, 17.23], [9.742, 8.838, 13.584], [8.13, 9.23, 18.6], [1.855, 9.583, 22.313], [0.195, 0.889, 17.318], [8.398, 0.837, 22.676], [8.396, 7.834, 22.688], [7.104, 9.582, 22.31], [9.678, 9.538, 17.136], [9.772, 0.834, 21.209], [5.957, 4.333, 22.735], [3.106, 6.083, 20.728], [7.106, 2.585, 22.306], [3.146, 7.833, 22.682], [4.522, 0.835, 21.211], [5.959, 0.836, 22.735], [0.706, 4.332, 22.741], [2.793, 6.295, 18.542], [7.104, 6.083, 22.312], [6.929, 7.786, 19.044], [5.041, 4.372, 17.213], [0.709, 0.835, 22.736], [0.706, 7.836, 22.745], [5.956, 7.835, 22.738], [2.673, 6.968, 12.548], [4.326, 0.879, 19.064], [1.884, 8.209, 18.202], [4.518, 4.334, 21.21], [8.358, 9.58, 20.727], [9.066, 2.093, 16.802], [0.964, 5.828, 17.737], [0.384, 2.586, 20.922], [4.519, 7.832, 21.212], [1.131, 2.747, 17.526], [3.334, 9.526, 18.618], [6.864, 5.899, 16.931], [1.87, 10.963, 18.364], [7.662, 10.116, 13.22], [7.315, 5.106, 12.74], [3.908, 7.984, 15.146], [7.404, 8.598, 16.496], [8.412, 10.451, 15.137], [0.191, 0.547, 15.311], [4.177, 7.768, 19.164], [7.594, 7.71, 12.166], [9.538, 0.892, 19.086], [1.768, 0.773, 13.561], [10.292, 4.27, 16.178]]}, "run_times": ["melt and quench of 2 cells with the learned potential PET-MAD, 64 runs (155 atoms): 1,849 to 4,348 s each on 4 vCPUs (AMD EPYC, Intel Xeon).", "r²SCAN relaxation, 128 runs (155 atoms): 403 to 8,822 s each on 16 vCPUs (AMD EPYC, Intel Xeon).", "HSE06 single point, 4 runs (155 atoms): 722 to 1,228 s each on 16 vCPUs (AMD EPYC, Intel Xeon)."]}